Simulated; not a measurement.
{"formula": "Ag2Cr2SiS6", "space_group": "C2/m", "property": "relaxed structure and formation energy", "method": {"name": "r²SCAN", "program": "dft", "known_error": "On compounds other than oxides and halides in our tests, it missed measured formation enthalpies by 0.06 eV per atom and volumes by 1.6% on average. Its competing phases and elements may have used any of our builds. Put on one zero, their energies agreed within 0.13 meV per atom in nine of ten, but about one magnetic run in fifty ended in another state."}, "notes": ["The hull is built from a list of measured and predicted phases of these elements, in the same method. Most of those were relaxed by a learned potential and then loosely by DFT, which in a few left the potential's cell as it was.", "In our tests the cohesive energies of 22 transition metals missed by 0.4 eV per atom on average, and a compound carries its elements' errors in proportion.", "A label such as S1 counts that element's sites, in the structure's order.", "Our list of phases has no other structure of this formula, so none was compared.", "Its gap is called direct or indirect in the zone of the magnetic cell, which is twice as large as the crystal's primitive cell and folds its bands.", "r²SCAN can choose the wrong magnetic order, or give one to a crystal that really has none."], "caution": "Some of these results are doubtful; see the notes after them.", "structure": {"cell": {"a": 6.023, "b": 10.257, "c": 7.147, "beta": 96.22}, "sites": [["Ag", "4g", 0, 0.1526, 0], ["Cr", "4h", 0, 0.3411, 0.5], ["Si", "2c", 0, 0, 0.5], ["S", "4i", 0.3366, 0, 0.6859], ["S", "8j", 0.1392, 0.1627, 0.323]], "relaxed_in": "r²SCAN", "before_relaxation": {"source": "a calculated one from the Alexandria database", "space_group": "C2/m", "cell": {"a": 6.093, "b": 9.94, "c": 7.286, "beta": 100.6}, "sites": [["Ag", "4g", 0, 0.155, 0], ["Cr", "4h", 0, 0.356, 0.5], ["Si", "2c", 0, 0, 0.5], ["S", "4i", 0.3519, 0, 0.691], ["S", "8j", 0.1251, 0.1676, 0.3303]]}}, "values": {"formation_energy_eV_per_atom": -0.713, "energy_above_hull_meV_per_atom": 35, "cohesive_energy_eV_per_atom": 3.9, "band_gap_eV": 1.74, "gap_is_direct": false, "least_direct_gap_eV": 1.81, "density_g_per_cm3": 4.09, "volume_Å3_per_atom": 19.95, "magnetic_order": "antiferromagnetic", "kind_of_order_is_decided_in_this_method": true, "net_moment_μB_per_formula_unit": 0.0, "dimensions_of_bonding": 3, "is_polar": false, "nearest_neighbours_Å": {"Si–S": 2.3, "Ag–S": 2.37, "Cr–S": 2.38}, "neighbours": {"Ag": "2 S at 2.37 Å (175° apart) and 1 Ag at 3.13 Å [2 more S at 3.55 Å]", "Cr": "6 S (2 at 2.38, 2 at 2.39 and 2 at 2.43 Å) [CrS₆ octahedron, angles 82 to 97°]", "Si": "6 S (2 at 2.30 and 4 at 2.31 Å) [SiS₆ octahedron]", "S1": "1 Si at 2.30 Å and 2 Cr at 2.38 Å", "S2": "1 Si at 2.31 Å, 1 Ag at 2.37 Å and 2 Cr at 2.39 and 2.43 Å"}, "shortest_distances_of_other_pairs_Å": {"Cr–Cr": 3.26, "Cr–Si": 3.42, "Ag–Si": 3.9}, "lowest_mixture_of_other_formulas": [{"formula": "AgCrS2", "space_group": "R-3m", "share_of_atoms": 0.727, "formation_energy_eV_per_atom": -0.744, "structure_is_by_analogy": true}, {"formula": "SiS2", "space_group": "Ibam", "share_of_atoms": 0.273, "formation_energy_eV_per_atom": -0.759, "structure_is_from": "the Materials Project"}], "energy_above_that_mixture_meV_per_atom": 35}, "notes_on_the_results": {"notes": ["DFT reaches this structure both by itself and after a learned potential has taken the relaxation's first steps. No distortion of lower symmetry was looked for, except any that an order of spins or orbitals brings, so the crystal may be unstable against one.", "Through its 6 S, Cr shares edges with 3 Cr and 3 Si. Through its 6 S, Si shares edges with 6 Cr. That count leaves out Ag.", "The formation energy is relative to fcc Ag, antiferromagnetic bcc Cr, diamond Si and orthorhombic S₈.", "The AgCrS₂ in the mixture lies 14 meV per atom below a measured form, which is in space group R3m (COD 1534298).", "Without a U, the gap in r²SCAN of a compound with moments on an open d shell can be several times too narrow."]}, "run_times": {"relaxation_and_ground_state": ["The learned potential PET-OMat, first guess at the structure, which DFT may not use (11 atoms): 6 s on 4 vCPUs (Intel Xeon).", "r²SCAN single point, 10 runs: from 7 s (11 atoms, 48 k-points, light settings) to 23 s (22 atoms, 24 k-points, spin-polarised, light settings) on 4 vCPUs (AMD EPYC), summing to 2.0 min.", "r²SCAN single point, 10 runs (spin-polarised): from 8 s (22 atoms, 32 k-points, light settings) to 19 s (22 atoms, 96 k-points) on 16 vCPUs (AMD EPYC), summing to 1.8 min.", "r²SCAN relaxation, 3 runs (spin-polarised): from 9 s (11 atoms, 48 k-points, 5 steps) to 22 s (22 atoms, 30 k-points, 7 steps) on 16 vCPUs (AMD EPYC), summing to 46 s.", "r²SCAN single point with band energies, 3 runs (22 atoms, 96 k-points, spin-polarised): from 31 s (bands at 57 k-points) to 35 s (bands at 78 k-points) on 16 vCPUs (AMD EPYC), summing to 98 s.", "Together these used 75 vCPU-minutes."]}}